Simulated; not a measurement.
{"formula": "MgZnSe2", "space_group": "P-4m2", "property": "a dopant's or impurity's charge states, levels and formation energy", "of": {"defect": "Hf on Mg's site"}, "series": ["Guests on Mg's site in MgZnSe2 (P-4m2)", "Hf on Mg's site in different crystals"], "results": {"r²SCAN+rVV10": {"method": {"name": "r²SCAN+rVV10 supercell at one k-point, searched from several starting structures in PBEsol, corrected for its size, and set against HSE06's band edges, with the energies of the states that are stable or nearly so from a larger supercell of 96 atoms", "program": "VASP 6.6.1 for the supercells and the alignment of the band edges, and our DFT code for the host's permittivities, gap in HSE06 and competing phases, with our own scripts for the search, the relaxations and the size correction", "known_error": "As it's run here, against 33 measured levels of 4d and 5d metals on a site (21 in Si or Ge), this method was 0.18 eV off on average, or 14% of the gap (35% at worst), and mostly too high, where guessing mid-gap is 26% off. Any that it didn't find in the gap (5) count as at its edge. That passed our mark. The tests of the method as it's run here weren't blind: the calculation, and our rules for which values count, were refined after results on those cases had been seen, though nothing was fitted to them. Formation energies were checked only for 8 interstitial 3d metals in Si, and were 0.43 eV (16%) from measured ones on average, and mostly too low.", "formation_energies": "They are VASP's, all shifted by under 0.01 eV, which is our DFT code's difference from it on single points at a charge of +2, each with its own elements. That is because VASP's PAW files here are lighter."}, "values": {"host_band_gap_in_HSE06_eV": 2.94, "stable_charges": [2, 1, 0], "transition_levels": [{"charges": "+2/+1", "above_valence_band_eV": 1.99, "below_conduction_band_eV": 0.96}, {"charges": "+1/0", "above_valence_band_eV": 2.65, "below_conduction_band_eV": 0.29}], "formation_energy_with_fermi_level_at_valence_band_top_eV": {"+2": -1.84, "+1": 0.15, "0": 2.79, "-1": 5.87, "-2": 9.13}, "formation_energy_with_fermi_level_in_mid_gap_eV": 1.1, "growth_for_these_energies": {"favours_the_defect": "most", "chemical_potentials_from_elements_at_0_K_eV": {"Hf": -1.33, "Mg": -1.3}, "in_equilibrium_with": ["the phases into which the crystal would decompose, in its place", "solid Hf₅Zn₃₉ (structure by analogy)", "solid ZnSe from the Materials Project", "solid MgSe from the Materials Project", "solid HfSe₂ from the Materials Project"]}, "unpaired_electrons": {"+2": 0, "+1": 1, "0": 0}, "capture_of_a_carrier": {"charge_before": 1, "captures": "hole", "zero_phonon_line_eV": 1.99, "relaxation_energy_eV": 0.39, "mean_phonon_energy_meV": 26, "huang_rhys_factor": 15.1, "classical_barrier_to_nonradiative_capture_eV": 1.63, "emission_peak_if_radiative_eV": 1.59, "emission_width_at_300_K_eV": 0.35}}, "bader_charges": {"method": "Bader's partition of r²SCAN+rVV10's density in our DFT code, on VASP's structures and spins, in units of e. They are usually much smaller than formal charges.", "by_the_cell's_charge": {"+2": {"guest": 2.07, "atom_that_it_replaces": 1.65, "nearest_neighbours": [{"element": "Se", "count": 4, "mean_charge": -1.1, "in_the_perfect_crystal": -1.25}]}, "+1": {"guest": 1.77, "atom_that_it_replaces": 1.65, "nearest_neighbours": [{"element": "Se", "count": 4, "mean_charge": -1.14, "in_the_perfect_crystal": -1.25}]}, "0": {"guest": 1.9, "atom_that_it_replaces": 1.65, "nearest_neighbours": [{"element": "Zn", "count": 1, "mean_charge": 0.12, "in_the_perfect_crystal": 0.85}, {"element": "Se", "count": 4, "mean_charge": -1.14, "in_the_perfect_crystal": -1.25}]}}}, "second_code": {"method": "Our DFT code repeated the stable states in r²SCAN+rVV10 as single points on VASP's structures and spins, with its own PAW files and its own energies of the elements. It then searched each for a lower electronic state, with the spin free and the atoms held. The structures, the band edges, any change in a larger supercell and any hydrogen-like estimate are taken from the first calculation, so those aren't checked.", "levels_above_valence_band": {"(+2/+1)": {"VASP_eV": 1.99, "dft_eV": 1.96, "difference_as_percent_of_the_gap": -0.8}, "(+1/0)": {"VASP_eV": 2.65, "dft_eV": 2.68, "difference_as_percent_of_the_gap": 1.0}}, "formation_energy_from_the_elements_in_mid_gap": {"VASP_eV": 1.07, "dft_eV": 1.07, "difference_as_percent": 0.0}, "search_by_charge": {"+2": "It found no state more than 0.05 eV lower.", "+1": "It found no state more than 0.05 eV lower.", "0": "It found no state more than 0.05 eV lower."}}, "g0w0": {"method": "Our DFT code ran G₀W₀ from r²SCAN, without spin–orbit coupling, on the host's own cell, with a k-mesh of 4×4×3, and on the defect's closed shells, with the supercell's 48 sites and one k-point. A closed shell's quasiparticle gives the level with the atoms held, and our own code corrects that for the cell's size, taking its charge as a point. VASP's energy of the relaxation that follows is added where an electron leaves, and subtracted where one arrives. A level that takes several electrons at once is the mean of its steps. These levels weren't converged in the cell's size or checked against measurements, and a d or f level can depend strongly on the functional from which G₀W₀ starts.", "host's_gap_eV": 3.52, "levels": {"(+2/+1)": {"r²SCAN+rVV10's_level_as_percent_of_HSE06's_gap": 67, "G₀W₀'s_level_above_its_valence_band_eV": 2.37, "as_percent_of_its_gap": 67, "steps": [{"from_charge": 2, "to_charge": 1, "G₀W₀'s_level_with_the_atoms_held_eV": 2.66, "r²SCAN+rVV10's_relaxation_energy_eV": 0.27, "change_in_a_larger_supercell_eV": -0.02}]}, "(+1/0)": {"r²SCAN+rVV10's_level_as_percent_of_HSE06's_gap": 90, "G₀W₀'s_level_above_its_valence_band_eV": 3.0, "as_percent_of_its_gap": 85, "steps": [{"from_charge": 0, "to_charge": 1, "G₀W₀'s_level_with_the_atoms_held_eV": 1.68, "r²SCAN+rVV10's_relaxation_energy_eV": 1.23, "change_in_a_larger_supercell_eV": 0.09}]}}}}, "HSE06": {"method": {"name": "HSE06 supercell at one k-point, with the atoms relaxed from where r²SCAN+rVV10 left them after a search in PBEsol, and corrected for its size, with r²SCAN+rVV10's changes of energy in a larger supercell of 96 atoms", "program": "Our DFT code, after the semilocal runs in VASP 6.6.1, with our own scripts for the search, the relaxations and the size correction", "known_error": "As it's run here, against 33 measured levels of 4d and 5d metals on a site (21 in Si or Ge), this method was 0.12 eV off on average, or 10% of the gap (32% at worst), and mostly too high, where guessing mid-gap is 26% off. Any that it didn't find in the gap (6) count as at its edge. That passed our mark. The tests of the method as it's run here weren't blind: the calculation, and our rules for which values count, were refined after results on those cases had been seen, though nothing was fitted to them."}, "values": {"host_band_gap_eV": 2.94, "stable_charges": [2, 1, 0], "transition_levels": [{"charges": "+2/+1", "above_valence_band_eV": 1.94, "below_conduction_band_eV": 1.0}, {"charges": "+1/0", "above_valence_band_eV": 2.84, "below_conduction_band_eV": 0.1}], "capture_of_a_carrier": {"charge_before": 1, "captures": "hole", "zero_phonon_line_eV": 1.94, "relaxation_energy_eV": 0.36, "mean_phonon_energy_meV": 26, "huang_rhys_factor": 13.7, "classical_barrier_to_nonradiative_capture_eV": 1.73, "emission_peak_if_radiative_eV": 1.58, "emission_width_at_300_K_eV": 0.33}}}, "DD-RSH-CAM": {"method": {"name": "DD-RSH-CAM supercell at one k-point, with the atoms relaxed from where r²SCAN+rVV10 left them after a search in PBEsol, and corrected for its size, with r²SCAN+rVV10's changes of energy in a larger supercell of 96 atoms", "program": "Our DFT code, after the semilocal runs in VASP 6.6.1, with our own scripts for the search, the relaxations and the size correction", "known_error": "As it's run here, against 31 measured levels of 4d and 5d metals on a site (21 in Si or Ge), this method was 0.17 eV off on average, or 13% of the gap (32% at worst), and mostly too high, where guessing mid-gap is 25% off. Any that it didn't find in the gap (6) count as at its edge. That passed our mark. It gave no value for 2 more. The tests of the method as it's run here weren't blind: the calculation, and our rules for which values count, were refined after results on those cases had been seen, though nothing was fitted to them."}, "values": {"host_band_gap_eV": 3.75, "stable_charges": [2, 1, 0, -1], "transition_levels": [{"charges": "+2/+1", "above_valence_band_eV": 2.31, "below_conduction_band_eV": 1.44}, {"charges": "+1/0", "above_valence_band_eV": 3.48, "below_conduction_band_eV": 0.27}, {"charges": "0/-1", "above_valence_band_eV": 3.6, "below_conduction_band_eV": 0.16}], "capture_of_a_carrier": {"charge_before": 1, "captures": "hole", "zero_phonon_line_eV": 2.31, "relaxation_energy_eV": 0.36, "mean_phonon_energy_meV": 27, "huang_rhys_factor": 13.4, "classical_barrier_to_nonradiative_capture_eV": 2.63, "emission_peak_if_radiative_eV": 1.95, "emission_width_at_300_K_eV": 0.34}}}}, "agreement": "The functionals r²SCAN+rVV10, HSE06 and DD-RSH-CAM agree that this defect can turn positive (a donor level), but not on whether it can also turn negative (an acceptor level): in r²SCAN+rVV10 and HSE06 it is stable at a charge of +2, +1 and 0; in DD-RSH-CAM at +2, +1, 0 and −1. A level counts here however deep it is, and needn't dope the crystal. Of the levels that can be compared, (+1/0) differs most: r²SCAN+rVV10, HSE06 and DD-RSH-CAM put it 90%, 97% and 93% of the way up their gaps, and differ by 7% of the gap. These results aren't independent: the hybrids start from r²SCAN+rVV10's structures and spins, or from each other's, and try no other charge, and r²SCAN+rVV10 takes HSE06's band edges.", "formation_energy_from_the_elements_in_mid_gap": {"about": "The guest comes from its element at 0 K, and any atom that it replaces returns to its own, so no compound limits their chemical potentials. The Fermi level is in the middle of HSE06's gap, and each method has its own lowest charge there. The elements have r²SCAN's structures and magnetic orders in each method, but for weak moments and moves worth under 0.05 eV, and any change that r²SCAN found in a larger supercell is added in each. Unless it's noted otherwise, the r²SCAN and rev-vdW-DF2 values are VASP's, shifted by our DFT code's difference from it on single points in r²SCAN. The HSE06 value comes from the same code and supercells as its levels, with no dispersion forces. The rev-vdW-DF2 value comes from single points in VASP on r²SCAN's structures and spins, at each charge within 0.5 eV of the lowest in r²SCAN. HSE06's and rev-vdW-DF2's formation energies haven't been checked against measurements. HSE06's value rests on elemental Hf, and a hybrid is poorly suited to a metal with partly filled d bands.", "r²SCAN+rVV10": {"program": "VASP, shifted towards our DFT code", "charge": 2, "energy_eV": 1.07}, "HSE06": {"program": "our DFT code", "charge": 2, "energy_eV": 0.99, "by_charge_with_fermi_level_at_valence_band_top_eV": {"+2": -1.95, "+1": -0.01, "0": 2.83}}, "rev-vdW-DF2": {"program": "VASP, shifted towards our DFT code", "charge": 2, "energy_eV": 1.15}, "agreement": {"on_the_sign": "they agree", "spread_eV": 0.16, "spread_as_percent_of_the_mean_size": 15}}, "explaining_quantities": {"about": "These are for the first supercell, and the charges that came out stable, except those whose energy is only an estimate. Each functional relaxes from the last one's structure, and stops once it's predicted to gain under 8 meV more (16 in r²SCAN, after its first step), so distances may be a few hundredths of an Å off its own minimum, or still the last one's. One k-point can split bonds that should be equal, by as much as 6% for a soft centre in a narrow gap, and so a splitting of that size doesn't show a real distortion. A guest's move off its site may be false too. Orbitals are Kohn–Sham ones at the supercell's one k-point, which misses the band edges, and count from that functional's own valence-band top with no correction for the cell's charge, so they aren't transition levels. The nearest atoms needn't all be bonded.", "host_band_edges_on_r²SCAN+rVV10's_structure_with_the_mean_potentials_aligned": {"r²SCAN+rVV10": {"valence_band_top_eV": 0.0, "conduction_band_bottom_eV": 2.42}, "HSE06": {"valence_band_top_eV": -0.35, "conduction_band_bottom_eV": 2.6}}, "host_static_permittivity_in_r²SCAN_principal_values": [7.8, 8.1, 8.1], "r²SCAN+rVV10": {"moments_and_shares": "within VASP's atomic spheres", "nearest_atoms_of_the_replaced_atom_Å": {"Se": [2.55, 2.55, 2.55, 2.55]}, "by_charge": {"+2": {"nearest_atoms_Å": {"Se": [2.54, 2.54, 2.55, 2.55]}, "guest_off_its_site_Å": 0.01, "largest_move_of_a_host_atom_Å": 0.16, "the_cell's_moment_μB": 0, "highest_filled_orbital": {"eV": -0.32, "percent_on_the_guest": 0}, "lowest_empty_orbital": {"eV": 2.3, "percent_on_the_guest": 75}}, "+1": {"nearest_atoms_Å": {"Se": [2.59, 2.59, 2.59, 2.6]}, "guest_off_its_site_Å": 0.0, "largest_move_of_a_host_atom_Å": 0.1, "the_cell's_moment_μB": 1, "moment_on_the_guest_μB": 0.62, "highest_filled_orbital": {"eV": 2.13, "percent_on_the_guest": 76}, "lowest_empty_orbital": {"eV": 2.72, "percent_on_the_guest": 71}}, "0": {"nearest_atoms_Å": {"Se": [2.54, 2.57, 2.6, 2.78], "Zn": [2.7]}, "guest_off_its_site_Å": 0.39, "largest_move_of_a_host_atom_Å": 1.45, "the_cell's_moment_μB": 0, "highest_filled_orbital": {"eV": 1.39, "percent_on_the_guest": 25}, "lowest_empty_orbital": {"eV": 2.78, "percent_on_the_guest": 74}}}}, "HSE06": {"moments_and_shares": "Hirshfeld's and Voronoi's, in our DFT code", "nearest_atoms_of_the_replaced_atom_Å": {"Se": [2.54, 2.54, 2.54, 2.54]}, "by_charge": {"+2": {"nearest_atoms_Å": {"Se": [2.53, 2.53, 2.53, 2.53]}, "guest_off_its_site_Å": 0.01, "largest_move_of_a_host_atom_Å": 0.15, "the_cell's_moment_μB": 0, "highest_filled_orbital": {"eV": -0.35, "percent_on_the_guest": 0}, "lowest_empty_orbital": {"eV": 2.93, "percent_on_the_guest": 56}}, "+1": {"nearest_atoms_Å": {"Se": [2.58, 2.58, 2.58, 2.58]}, "guest_off_its_site_Å": 0.01, "largest_move_of_a_host_atom_Å": 0.09, "the_cell's_moment_μB": 1, "moment_on_the_guest_μB": 0.71, "highest_filled_orbital": {"eV": 2.17, "percent_on_the_guest": 61}, "lowest_empty_orbital": {"eV": 3.45, "percent_on_the_guest": 49}}, "0": {"nearest_atoms_Å": {"Se": [2.53, 2.55, 2.58, 2.76], "Zn": [2.74]}, "guest_off_its_site_Å": 0.39, "largest_move_of_a_host_atom_Å": 1.4, "the_cell's_moment_μB": 0, "highest_filled_orbital": {"eV": 1.62, "percent_on_the_guest": 18}, "lowest_empty_orbital": {"eV": 3.44, "percent_on_the_guest": 53}}}}, "DD-RSH-CAM": {"moments_and_shares": "Hirshfeld's and Voronoi's, in our DFT code", "nearest_atoms_of_the_replaced_atom_Å": {"Se": [2.54, 2.54, 2.54, 2.54]}, "by_charge": {"+2": {"nearest_atoms_Å": {"Se": [2.53, 2.53, 2.53, 2.53]}, "guest_off_its_site_Å": 0.0, "largest_move_of_a_host_atom_Å": 0.14, "the_cell's_moment_μB": 0, "highest_filled_orbital": {"eV": -0.37, "percent_on_the_guest": 0}, "lowest_empty_orbital": {"eV": 3.64, "percent_on_the_guest": 56}}, "+1": {"nearest_atoms_Å": {"Se": [2.57, 2.57, 2.57, 2.58]}, "guest_off_its_site_Å": 0.01, "largest_move_of_a_host_atom_Å": 0.09, "the_cell's_moment_μB": 1, "moment_on_the_guest_μB": 0.71, "highest_filled_orbital": {"eV": 2.22, "percent_on_the_guest": 62}, "lowest_empty_orbital": {"eV": 4.19, "percent_on_the_guest": 51}}, "0": {"nearest_atoms_Å": {"Se": [2.54, 2.56, 2.59, 2.76], "Zn": [2.79]}, "guest_off_its_site_Å": 0.4, "largest_move_of_a_host_atom_Å": 1.33, "the_cell's_moment_μB": 0, "highest_filled_orbital": {"eV": 1.89, "percent_on_the_guest": 20}, "lowest_empty_orbital": {"eV": 4.18, "percent_on_the_guest": 52}}, "-1": {"nearest_atoms_Å": {"Se": [2.59, 2.62, 2.63, 2.74], "Zn": [2.94, 2.94]}, "guest_off_its_site_Å": 0.44, "largest_move_of_a_host_atom_Å": 1.04, "the_cell's_moment_μB": 1, "moment_on_the_guest_μB": 0.62, "highest_filled_orbital": {"eV": 2.52, "percent_on_the_guest": 52}, "lowest_empty_orbital": {"eV": 4.33, "percent_on_the_guest": 43}}}}}, "structure": {"host": {"relaxed_in": "r²SCAN+rVV10", "relaxed_by": "our DFT code", "cell": {"a": 4.081, "c": 5.816}, "sites": [["Mg", "1a", 0, 0, 0], ["Zn", "1c", 0.5, 0.5, 0.5], ["Se", "2g", 0, 0.5, 0.2628]], "starting_structure": "an ordered model of a disordered alloy, made by putting other elements into a structure from the Materials Project or the Crystallography Open Database and relaxing it with the learned potential PET-OMat"}, "defect_in_r²SCAN+rVV10": {"supercell_vectors_Å": [[-4.081, -8.161, -5.816], [4.081, -8.161, 5.816], [-8.161, 4.081, 5.816]], "the_16_nearest_atoms_from_the_guest_by_charge_Å": {"+2": [["Se", -0.01, 2.03, 1.52], ["Se", -2.02, 0.0, -1.55], ["Se", 0.01, -2.04, 1.52], ["Se", 2.04, 0.01, -1.53], ["Mg", -4.12, 0.02, 0.03], ["Mg", 4.14, 0.0, 0.04], ["Mg", 0.0, 4.14, -0.04], ["Mg", 0.0, -4.15, -0.06], ["Zn", 2.15, 2.01, 2.95], ["Zn", -2.16, -2.04, 2.94], ["Zn", 2.02, -2.15, -2.97], ["Zn", 2.17, -2.02, 2.96], ["Zn", -2.16, 2.03, 2.98], ["Zn", -2.02, 2.17, -3.0], ["Zn", 2.05, 2.17, -2.97], ["Zn", -2.02, -2.17, -3.0]], "+1": [["Se", 0.0, 2.05, 1.58], ["Se", 2.05, 0.02, -1.59], ["Se", -0.01, -2.06, 1.58], ["Se", -2.05, -0.01, -1.59], ["Mg", 4.09, 0.01, 0.03], ["Mg", -4.09, 0.0, 0.01], ["Mg", 0.01, 4.1, -0.02], ["Mg", -0.01, -4.1, -0.03], ["Zn", 2.11, -2.04, 2.95], ["Zn", 2.03, -2.1, -2.96], ["Zn", 2.11, 2.05, 2.95], ["Zn", -2.1, 2.05, 2.96], ["Zn", -2.03, 2.11, -2.96], ["Zn", -2.11, -2.04, 2.95], ["Zn", 2.05, 2.13, -2.96], ["Zn", -2.04, -2.12, -2.98]], "0": [["Se", -0.61, 2.12, 1.28], ["Se", -0.34, -2.17, 1.32], ["Se", 1.72, -0.07, -1.96], ["Zn", 1.84, 0.86, 1.79], ["Se", -2.18, -0.04, -1.72], ["Mg", 3.62, 0.02, -0.18], ["Zn", 1.83, -2.06, 2.71], ["Mg", -0.31, 4.14, -0.26], ["Zn", -2.44, -2.07, 2.72], ["Zn", 1.73, 2.1, -3.23], ["Mg", -0.44, -4.19, -0.37], ["Zn", 1.61, -2.21, -3.28], ["Zn", -2.59, 2.05, 2.74], ["Mg", -4.32, -0.03, -0.27], ["Zn", -2.31, 2.01, -3.14], ["Zn", -2.37, -2.17, -3.05]]}}}, "notes": {"on all the methods": ["Charges from +2 to −4 were calculated, in a supercell of 48 atoms whose images lie 10.8 Å apart. There, at one mean-value k-point, away from Γ, VASP relaxed 86 defect structures with PBEsol, and then, with r²SCAN+rVV10, the best at each charge that the defect held. A relaxation stops, often at its first step in the second functional, once it is predicted to gain under 4 meV more in the first or 8 meV in the second (16 after its first step), and that gain is counted. One that runs out of steps may have up to 50 meV left. The size correction (after Kumagai and Oba) uses a static permittivity of 7.8 to 8.1 by axis. Of the structures in PBEsol, 44 began from random distortions, at charges of +2, +1, 0, −1 and −2. Where PBEsol left other forms near the best there, the lowest few were relaxed in r²SCAN+rVV10 too. Last, nine in PBEsol began from the best structure of a nearby charge. That stage, with its finds carried to nearby charges, lowered the first supercell's own state by 0.12 eV at −1.", "Only the nearest neighbours are listed, so longer bonds may be left out.", "Every value leaves out spin–orbit coupling, which in r²SCAN+rVV10 narrows the host's gap by 0.12 eV (5%). It is strong in the 5d shell of Hf, so any level or spin that involves that shell is less sure.", "The host was relaxed with its symmetry kept. On a coarser k-mesh that both codes took, VASP's gap with the supercell's PAW files differs from our DFT code's in HSE06 by −0.015 eV (−0.5%), and in DD-RSH-CAM by −0.023 eV (−0.6%).", "DD-RSH-CAM's share of exact exchange comes from the electronic permittivity in r²SCAN, and wasn't made self-consistent. Fitted to the screening in the random-phase approximation on r²SCAN's bands, its inverse range is 1.19 Å⁻¹.", "The search can still miss a lower structure. In 91 settled defects of a random sample, twelve further random starting structures at each charge that they held lowered the least energy at some Fermi level by over 0.1 eV in 11, in r²SCAN's first supercell. The median of those falls was 0.4 eV (17% of the gap), and the largest 1.9 eV. Counting unstable charges too, 27 of 424 states fell by over 0.1 eV. This record's values include no such further random structures.", "At a charge of −1, the stage with random starts replaced the search's earlier state, for a gain of under 0.5 eV. That earlier state didn't go on to any larger supercell or hybrid, where it could be the lower. ", "To scale any error here, 0.1 eV is 3.4% of this crystal's gap in HSE06. The tests and other runs of ours that the methods' notes cite mostly used earlier builds of the programs."], "on r²SCAN+rVV10": ["Aligned by the mean electrostatic potential, HSE06's valence-band top lies 0.35 eV below r²SCAN+rVV10's, and its conduction-band bottom 0.18 eV above r²SCAN+rVV10's, whose gap is 2.42 eV with the supercell's settings. Unless it is said below, a deep level stays put while those edges move, so its depth changes by that edge's shift.", "With r²SCAN+rVV10, VASP also relaxed the states that are stable or nearly so in a larger supercell, of 96 atoms whose images lie 14.2 Å apart, and corrected them likewise. That changed their energies by +0.01 eV at +2, −0.01 eV at +1, +0.08 eV at 0, +0.07 eV at −1 and +0.31 eV at −2. The results include those changes, while the structures and the relaxation that follows a capture are the first cell's. Any other charge takes the change of the nearest one that was repeated. Counting from the valence-band top, the first cell alone gave (+2/+1) at 2.00 eV; (+1/0) at 2.56 eV.", "No negative state was found to be stable in the gap (though the crossing (0/−1) lies only 0.14 eV inside the conduction band).", "At a charge of +2, it has 4 Se at 2.54 Å, where Mg had 4 Se at 2.55 Å. At a charge of +1, with one unpaired electron and 84% of the atoms' spin on one Hf, it has 4 Se at 2.59 Å, where Mg had 4 Se at 2.55 Å. At a charge of 0, it has 4 Se at 2.54 to 2.78 Å and 1 Zn at 2.70 Å, where Mg had 4 Se at 2.55 Å, and lies 0.4 Å off the site, and one Zn atom has moved 1.4 Å towards the defect's site.", "At a charge of −2 it or the atoms near it can rearrange, but the best such structure that was found misses being stable by 0.45 eV where it comes nearest: it has 4 Se at 2.60 to 2.77 Å and 2 Zn at 2.72 Å, where Mg had 4 Se at 2.55 Å, and lies 0.5 Å off the site, and 2 Zn atoms have moved 1.4 Å towards the defect's site.", "These energies put the crystal 29 meV per atom above its competing phases of other formulas, which is within the functional's error, so it is taken as level with them, which narrows the chemical potentials' range or fixes them.", "At a charge of +1 the defect can capture a hole from the valence-band top, which frees 1.99 eV. The atoms then move, by 2.0 amu^½ Å in mass-weighted distance, and give 0.39 eV to phonons, so the emission peaks at 1.59 eV. Of that relaxation, 0.16 eV is the correction for the cell's size, mostly for the ions' polarisation beyond it. The motion and its forces are only those within the cell. By the forces that set off that motion, the phonons' mean energy is 26 meV, and so the Huang–Rhys factor is 15. That makes the band 0.24 eV wide at half its height in the cold, and 0.35 eV at 300 K. The two states' parabolas cross 1.6 eV up, which is the classical barrier to capture without light. Any error in HSE06's gap passes into these energies. Stiff modes rule the phonons' mean energy, so the Huang–Rhys factor is a lower bound. This isn't the light of a transition within Hf's own d or f shells, which wasn't calculated. In our tests of an earlier version of this method in GaN, emission peaks were 0.15 to 0.9 eV too low, or 4 to 26% of its gap.", "Where Hf has a partly filled d or f shell, its levels are less sure, since r²SCAN misplaces such a shell.", "With the Fermi level at the valence-band top, the formation energy is 13.11 eV at a charge of −3 and 17.32 eV at −4. By these runs those charges are never stable, and in a larger cell the defect may not keep them.", "With the Fermi level less than 0.92 eV above the valence-band top its energy is below zero, so it would form until it had pushed the Fermi level back.", "HSE06 often makes so wide a gap too narrow, by a few tenths of an eV or, in the widest, by over 2 eV, so levels may lie further from one edge or both than is given, and one just inside the true gap may be missed. The edges' error also passes into the formation energies of charged states, and of those with a shallow or localised carrier.", "The chemical potentials rest on energies at 0 K in r²SCAN+rVV10, by our DFT code, of the elements, the host and any competing phases, each relaxed within its symmetry and searched for lower magnetic states in small cells. Those phases were picked from lists of known and predicted crystals by earlier calculations and learned potentials' estimates, so one may have been missed. Unmeasured cells that seem to be only the host with a little of the guest weren't counted.", "The potentials depend on a compound of which our lists have no measured structure. If it isn't really so stable, the defect would usually cost less."], "on HSE06": ["Our DFT code then relaxed the perfect cell and eight of the defect's structures in HSE06, on the same lattice but without dispersion forces. The perfect cell's atoms moved by up to 0.01 Å, which gained 0.00 eV, and the defect's structures were given the same moves beforehand. The valence-band top and the gap of 2.94 eV are HSE06's by our DFT code for the crystal's own cell, whose atoms were relaxed likewise, but on a k-mesh and with its symmetry kept. That hardly changed the gap.", "At each structure's end our DFT code searched for a lower electronic state, with the net spin free. The atoms were held in that search, so it can miss a state that is lower only once they have moved. For the states that count it found none more than 0.03 eV lower.", "With r²SCAN+rVV10, VASP also relaxed the states that are stable or nearly so in a larger supercell, of 96 atoms whose images lie 14.2 Å apart, and corrected them likewise. That changed their energies by +0.01 eV at +2, −0.01 eV at +1, +0.08 eV at 0, +0.07 eV at −1 and +0.31 eV at −2. HSE06 wasn't run in that cell, and its energies at those charges are given the same changes. Any other charge takes the change of the nearest one that was repeated.", "As the Fermi level rises through the gap, the defect's charge goes from +2 to +1, then 0. (+2/+1) lies 1.94 eV above the valence-band top and 1.00 eV below the conduction-band bottom. (+1/0) lies 2.84 eV above the valence-band top and 0.10 eV below the conduction-band bottom. No negative state was found to be stable in the gap (though the crossing (0/−1) lies only 0.19 eV inside the conduction band).", "Counting from the valence-band top, the study from r²SCAN+rVV10's energies, in the same gap, has (+2/+1) at 1.99 eV; (+1/0) at 2.65 eV.", "At a charge of +2, it has 4 Se at 2.53 Å, where Mg had 4 Se at 2.55 Å. At a charge of +1, with one unpaired electron and 71% of the atoms' spin on one Hf, it has 4 Se at 2.58 Å, where Mg had 4 Se at 2.55 Å. At a charge of 0, it has 4 Se at 2.53 to 2.76 Å and 1 Zn at 2.74 Å, where Mg had 4 Se at 2.55 Å, and lies 0.4 Å off the site, and one Zn atom has moved 1.4 Å towards the defect's site.", "At a charge of −2 it can rearrange, but the best such structure that was found misses being stable by 0.64 eV where it comes nearest: it has 4 Se at 2.58 to 2.75 Å and 2 Zn at 2.75 Å, where Mg had 4 Se at 2.55 Å, and lies 0.5 Å off the site, and 2 Zn atoms have moved 1.4 Å towards the defect's site.", "The defect's own relaxation in HSE06 gained 0.01 eV at +2, 0.01 eV at +1, 0.01 eV at 0, 0.02 eV at −1, 0.02 eV at −2, 0.01 eV at −3 and 0.02 eV at −4.", "At a charge of +1 the defect can capture a hole from the valence-band top, which frees 1.94 eV. The atoms then move, by 2.1 amu^½ Å in mass-weighted distance, and give 0.36 eV to phonons, so the emission peaks at 1.58 eV. Of that relaxation, 0.16 eV is the correction for the cell's size, mostly for the ions' polarisation beyond it. The motion and its forces are only those within the cell. By the forces that set off that motion, the phonons' mean energy is 26 meV, and so the Huang–Rhys factor is 14. That makes the band 0.23 eV wide at half its height in the cold, and 0.33 eV at 300 K. The two states' parabolas cross 1.7 eV up, which is the classical barrier to capture without light. Any error in HSE06's gap passes into these energies. Stiff modes rule the phonons' mean energy, so the Huang–Rhys factor is a lower bound. This isn't the light of a transition within Hf's own d or f shells, which wasn't calculated. This hybrid's light, as it's calculated here, wasn't checked against measurement.", "Where Hf has a partly filled d or f shell, its levels are less sure, since its starting structures and spins come from semilocal functionals, and a hybrid too can misplace such a shell.", "HSE06 often makes so wide a gap too narrow, by a few tenths of an eV or, in the widest, by over 2 eV, so levels may lie further from one edge or both than is given, and one just inside the true gap may be missed."], "on DD-RSH-CAM": ["Our DFT code then relaxed the perfect cell and eight of the defect's structures in DD-RSH-CAM, on the same lattice but without dispersion forces. The perfect cell's atoms moved by up to 0.02 Å, which gained 0.04 eV, and the defect's structures were given the same moves beforehand. The valence-band top and the gap of 3.75 eV are DD-RSH-CAM's by our DFT code for the crystal's own cell, whose atoms were relaxed likewise, but on a k-mesh and with its symmetry kept. That widened the gap by 0.01 eV. DD-RSH-CAM's share of exact exchange falls from 100% at short range to 19% at long range, which is the inverse of the crystal's electronic permittivity, and is half way between at 0.4 Å.", "At each structure's end our DFT code searched for a lower electronic state, with the net spin free. The atoms were held in that search, so it can miss a state that is lower only once they have moved. For the states that count it found none more than 0.03 eV lower.", "With r²SCAN+rVV10, VASP also relaxed the states that are stable or nearly so in a larger supercell, of 96 atoms whose images lie 14.2 Å apart, and corrected them likewise. That changed their energies by +0.01 eV at +2, −0.01 eV at +1, +0.08 eV at 0, +0.07 eV at −1 and +0.31 eV at −2. DD-RSH-CAM wasn't run in that cell, and its energies at those charges are given the same changes. Any other charge takes the change of the nearest one that was repeated.", "As the Fermi level rises through the gap, the defect's charge goes from +2 to +1, then 0, then −1. (+2/+1) lies 2.31 eV above the valence-band top and 1.44 eV below the conduction-band bottom. (+1/0) lies 3.48 eV above the valence-band top and 0.27 eV below the conduction-band bottom. (0/−1) lies 3.60 eV above the valence-band top and 0.16 eV below the conduction-band bottom.", "Counting from the valence-band top, the study from r²SCAN+rVV10's energies, in HSE06's gap of 2.9 eV, has (+2/+1) at 1.99 eV; (+1/0) at 2.65 eV. That puts (+2/+1) 0.96 eV and (+1/0) 0.29 eV below HSE06's conduction-band bottom.", "At a charge of +2, it has 4 Se at 2.53 Å, where Mg had 4 Se at 2.54 Å. At a charge of +1, with one unpaired electron and 71% of the atoms' spin on one Hf, it has 4 Se at 2.57 Å, where Mg had 4 Se at 2.54 Å. At a charge of 0, it has 4 Se at 2.54 to 2.76 Å and 1 Zn at 2.79 Å, where Mg had 4 Se at 2.54 Å, and lies 0.4 Å off the site, and one Zn atom has moved 1.3 Å towards the defect's site. At a charge of −1, with one unpaired electron and 61% of the atoms' spin on one Hf, it has 4 Se at 2.59 to 2.74 Å and 2 Zn at 2.94 Å, where Mg had 4 Se at 2.54 Å, and lies 0.4 Å off the site, and 2 Zn atoms have moved 1.0 Å towards the defect's site.", "At a charge of −2 it can rearrange, but the best such structure that was found misses being stable by 0.25 eV where it comes nearest: it has 4 Se at 2.59 to 2.76 Å and 2 Zn at 2.79 Å, where Mg had 4 Se at 2.54 Å, and lies 0.6 Å off the site, and 2 Zn atoms have moved 1.3 Å towards the defect's site.", "The defect's own relaxation in DD-RSH-CAM gained 0.01 eV at +2, 0.00 eV at +1, 0.04 eV at 0, 0.06 eV at −1, 0.05 eV at −2, 0.05 eV at −3 and 0.08 eV at −4.", "At a charge of +1 the defect can capture a hole from the valence-band top, which frees 2.31 eV. The atoms then move, by 2.0 amu^½ Å in mass-weighted distance, and give 0.36 eV to phonons, so the emission peaks at 1.95 eV. Of that relaxation, 0.16 eV is the correction for the cell's size, mostly for the ions' polarisation beyond it. The motion and its forces are only those within the cell. By the forces that set off that motion, the phonons' mean energy is 27 meV, and so the Huang–Rhys factor is 13. That makes the band 0.23 eV wide at half its height in the cold, and 0.34 eV at 300 K. The two states' parabolas cross 2.6 eV up, which is the classical barrier to capture without light. Any error in DD-RSH-CAM's gap passes into these energies. Stiff modes rule the phonons' mean energy, so the Huang–Rhys factor is a lower bound. This isn't the light of a transition within Hf's own d or f shells, which wasn't calculated. This hybrid's light, as it's calculated here, wasn't checked against measurement.", "Where Hf has a partly filled d or f shell, its levels are less sure, since its starting structures and spins come from semilocal functionals, and a hybrid too can misplace such a shell.", "The charge 0 is stable by only 0.06 eV, which is within this method's error, so it may not be stable at all."]}, "run_times": ["HSE06 single point, with a search for lower states, in our DFT code, 2 runs (48 atoms): 129 to 252 s each on 8 vCPUs (AMD EPYC, Intel Xeon).", "HSE06 relaxation, with a search for lower states, in our DFT code, 9 runs (48 atoms): 86 to 470 s each on 8 vCPUs (AMD EPYC, Intel Xeon).", "HSE06 band edges of the host in our DFT code (4 atoms): 5 s on 16 vCPUs (AMD EPYC).", "HSE06 relaxation of the host's own cell in our DFT code (4 atoms): 27 s on 8 vCPUs (Intel Xeon).", "HSE06 band edges of the host in our DFT code (4 atoms): 19 s on 8 vCPUs (Intel Xeon).", "DD-RSH-CAM single point, with a search for lower states, in our DFT code, 2 runs (48 atoms): 85 to 221 s each on 8 vCPUs (AMD EPYC).", "DD-RSH-CAM relaxation, with a search for lower states, in our DFT code, 9 runs (48 atoms): 173 to 1,041 s each on 8 vCPUs (AMD EPYC, Intel Xeon).", "DD-RSH-CAM band edges of the host in our DFT code (4 atoms): 6 s on 16 vCPUs (AMD EPYC).", "DD-RSH-CAM relaxation of the host's own cell in our DFT code (4 atoms): 16 s on 8 vCPUs (Intel Xeon).", "DD-RSH-CAM band edges of the host in our DFT code (4 atoms): 14 s on 8 vCPUs (Intel Xeon).", "HSE06 single point of a reference in our DFT code, 2 runs (2 atoms): 17 to 21 s each on 8 vCPUs (AMD EPYC).", "r²SCAN+rVV10 single point, with a search for lower states, in our DFT code, 4 runs (48 atoms): 41 to 83 s each on 8 vCPUs (AMD EPYC).", "r²SCAN+rVV10 single point of a reference in our DFT code, 2 runs (2 atoms): 5 to 7 s each on 8 vCPUs (AMD EPYC, Intel Xeon).", "G₀W₀ of the host in our DFT code (4 atoms): 22 s on 16 vCPUs (Intel Xeon).", "G₀W₀ of a doped supercell in our DFT code, 2 runs (48 atoms): 155 to 181 s each on 16 vCPUs (AMD EPYC)."]}